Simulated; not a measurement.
{"formula": "Hf3Zr2Pt2", "space_group": "C2/m", "property": "orbital make-up of the electronic states", "method": {"name": "r²SCAN, with Löwdin's projections of the states", "program": "our DFT code", "known_error": "In our tests on 61 crystals, our DFT code and VASP agreed within 0.05 eV on a centre and 1 point on a share nine times in ten, but another choice of orbitals often changes a share by 10 to 60% of itself, and typically moves a centre by 0.1 eV, or by 0.3 for an early metal's d and 0.7 for a metal's p."}, "notes": ["Our DFT code projects the states on free atoms' orbitals, made orthogonal by Löwdin's method, and our own script averages over energy, so counts and shares are approximate.", "A shell's centre is the mean energy of the middle 80% of its filled states, over all its element's atoms, and its marks are the means around their 10% and 90% points. Its count includes its share of the bonds, so a formally empty shell has one too.", "Energies are from the Fermi level, and states are counted down to −12 eV, or −17 for Hf 5d and Zr 4d. A shell may have gaps between its marks, so its centre is a mean and needn't be a level. Weight in a distant band can pull a mark far out, and the centre too.", "Densities of states are of both spins, and are converged to about 5%, except beside narrow peaks and in dips. Those at the Fermi level are averaged over about 0.1 eV, so beside a steep edge they take in its tail.", "The rest of the states lies in shells that aren't named, such as most elements' outer s, or in no orbital, as between the atoms. Most metals' empty p shells aren't projected on, so their neighbours' counts and shares take in part of that weight.", "These states are calculated without spin–orbit coupling, which would split Hf 5d and Pt 5d."], "values": {"filled_shells": {"Hf 5d": {"electrons_per_atom": 3.0, "centre_eV": -2.27, "lower_mark_eV": -5.1, "upper_mark_eV": -0.3}, "Zr 4d": {"electrons_per_atom": 3.0, "centre_eV": -1.52, "lower_mark_eV": -4.7, "upper_mark_eV": -0.2}, "Pt 5d": {"electrons_per_atom": 8.8, "centre_eV": -4.51, "lower_mark_eV": -5.3, "upper_mark_eV": -3.1}}, "states_at_the_fermi_level_per_eV_per_atom": 0.78, "mean_states_per_eV_per_atom_in_ranges_from_the_fermi_level": {"−1.5 to 0 eV": 0.92, "−0.3 to 0 eV": 1.03, "0 to 0.3 eV": 0.84, "0 to 1.5 eV": 0.9}, "shares_at_the_fermi_level_percent": {"Zr 4d": 39, "Hf 5d": 37, "Pt 5d": 6, "the rest": 18}, "states_at_the_fermi_level_per_eV_per_atom_of_its_element": {"Hf 5d": 0.68, "Zr 4d": 1.05, "Pt 5d": 0.17}}, "structure": {"cell": {"a": 11.429, "b": 3.4, "c": 8.332, "beta": 114.71}, "sites": [["Hf", "2a", 0, 0, 0], ["Hf", "4i", 0.1119, 0, 0.4478], ["Zr", "4i", 0.3471, 0, 0.1815], ["Pt", "4i", 0.335, 0, 0.766]], "relaxed_in": "r²SCAN", "starting_structure": "a calculated one from the Alexandria database"}, "ground_state": {"method": "r²SCAN", "program": "our DFT code", "energy_above_hull_meV_per_atom": 52, "magnetic_order": "none"}, "notes_on_the_results": {"notes": ["Within 1.5 eV of the Fermi level the density of states, per eV and atom and averaged over about 0.1 eV, is highest (1.15) at −0.25 eV. Within 1.5 eV of the Fermi level it is lowest (0.59) at −1.40 eV."]}, "run_times": {"this_property": ["Our DFT code, r²SCAN single point with density of states (7 atoms, 11×11×11 k-mesh, 21×21×21 k-mesh for the density of states): 2.0 min on 16 vCPUs (AMD EPYC)."]}}